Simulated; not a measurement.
{"fragment": "flake-C13", "formula": "C13", "abbreviations": {"flake-C13": "three fused rings of six bare carbon atoms, around one that they share, C13"}, "face": "Rh(211)", "about": "Part of a survey of atoms and small clusters of C, B, Si and P, some with N or O, which a precursor or co-reactant might leave in the thermal atomic layer deposition of Rh on itself. The slab was cut from the crystal at rev-vdW-DF2's lattice (a = 3.811 Å), and is 8.4 Å thick, with its lowest 50% of atoms held. It has (111) terraces three atoms wide, between (100) steps. In rev-vdW-DF2's tests of this slab with Cl, CO and an adatom, a finer k-mesh than the energies' moved an energy of adsorption by up to 0.02 eV (1.3%), a wider cell (where the site was the same) by 0.006 eV (0.4%), and more held layers by 0.03 eV (1.7%), where the percentages are of those energies' mean size. The clean slab has no moment in rev-vdW-DF2, but r²SCAN+rVV10 has a magnetic state that is 2 meV an atom lower, which isn't used.", "method": "Plane-wave PAW DFT. rev-vdW-DF2 made the structures and vibrations, from starts that learned potentials proposed, and r²SCAN+rVV10, optB88-vdW and RPBE are single points on those structures. optB88-vdW is close kin to rev-vdW-DF2, so their agreement shows little, and RPBE has no dispersion, so it binds large fragments too weakly. A star marks what is adsorbed. Each fragment is alone in its cell on a clean face, where a film that grows is crowded and rough. Energies are electronic, with no zero-point energy unless they say so. The slab is Rh120, with its lowest 60 atoms held, in a cell of 1.78 nm² by 22.5 Å, with a dipole correction. Its k-mesh is 2×2 shifted for structures and 2×2 shifted for energies, which are extrapolated from a Gaussian smearing of 0.2 eV. Each energy had a search for lower electronic states. rev-vdW-DF2's also tested for a magnet, and the other methods have spin only where it found one. Free molecules and solids were relaxed in rev-vdW-DF2 too, in cells and meshes of their own, and each method has one cutoff for them and the slab. Atoms count as bonded within 1.22 times the sum of their covalent radii plus 0.1 Å, and hollows of different stacking aren't told apart. Wavenumbers are with the slab held still, so by the reduced mass the stretch of a bond to one of its atoms is too low, by up to about half where that atom is much the lighter.", "search": "The learned potential PET-MAD relaxed 112 starts, which were made by docking it at random sites. It then tried 96 changes to the lowest. Another learned potential relaxed 144 more starts. DFT relaxed 3 of the proposed structures.", "known_errors": ["Against 9 binding energies of H, O and small molecules on Ru, Rh and Ir, derived from measurements, the mean absolute error was 0.33 eV (29% of the mean size) in rev-vdW-DF2, 0.49 (43%) in r²SCAN+rVV10, 0.33 (29%) in optB88-vdW and 0.29 (25%) in RPBE. In rev-vdW-DF2, all of them were too strong. RPBE's error is mostly that of NH₃ and two alkanes, which it binds too weakly or not at all. In rev-vdW-DF2, 7 differences between them of over 0.2 eV (0.61 on average) were 25% off, and 100% had the right sign. So rev-vdW-DF2 missed our pass mark (0.2 eV and 25%, with differences under 50% off and 85% right in sign). Trends between faces are barely tested. No measured case had a halogen, a precursor or a large ligand, or was on Mo or a compound.", "No measured case had B, Si, P, a bare cluster or a C–C scission, and the error in an energy of formation grows with each atom.", "A random 75 early fragments were searched again, about three times as hard and from another seed. In rev-vdW-DF2 that found a state over 0.1 eV lower (3% of a mean formation energy) in 6 of them, by at most 0.8 eV. The larger ones among them had had about 50 to 65 starts on PET-MAD, where later ones have 112."], "first_starts_that_became_something_else_on_PET-MAD": {"[C][C]1[C]2[C][C][C]3[C][C][C][C]([C][C]2)[C]31*": 2, "[C][C]1[C]2[C][C][C]3[C][C][C][C][C]3[C]12* + C*": 1, "[C][C]1[C][C][C]2[C][C]3[C][C][C][C][C]3[C]12*": 1, "[C]1[C][C]2[C][C][C]3[C]4[C][C][C]3[C]2[C]4[C]1*": 1, "others": 4}, "formation_energy_eV": {"reaction": "13 CH4(g) → flake-C13* + 26 H2(g)", "rev-vdW-DF2": 20.0, "r²SCAN+rVV10": 22.15, "optB88-vdW": 20.38, "RPBE": 24.54, "range": "4.54 eV, 21% of their mean size (2.15 eV without RPBE)", "signs": "agree"}, "formation_energy_per_atom_eV": {"rev-vdW-DF2": 1.54, "r²SCAN+rVV10": 1.7, "optB88-vdW": 1.57, "RPBE": 1.89}, "in_rev-vdW-DF2": {"bonded": "C to 2 Rh (×6); C to 1 Rh (×3); C to 3 Rh (×2)", "bonds_to_the_slab_Å": {"C1–Rh(s)": [2.06, 2.17], "C2–Rh(s)": [2.15, 2.17], "C3–Rh(s)": [2.2], "C4–Rh(s)": [2.13, 2.33, 2.52], "C5–Rh(s)": [1.92], "C6–Rh(s)": [2.12, 2.32, 2.52], "C7–Rh(s)": [2.2], "C8–Rh(s)": [2.16, 2.16], "C9–Rh(s)": [2.06, 2.17], "C10–Rh(s)": [2.06, 2.25], "C12–Rh(s)": [2.07, 2.26]}, "own_bonds_Å": {"C1–C2": 1.43, "C2–C3": 1.48, "C3–C4": 1.46, "C4–C5": 1.41, "C5–C6": 1.41, "C6–C7": 1.46, "C7–C8": 1.48, "C8–C9": 1.43, "C9–C10": 1.4, "C10–C11": 1.45, "C1–C12": 1.4, "C11–C12": 1.45, "C3–C13": 1.49, "C7–C13": 1.49, "C11–C13": 1.41}, "bader_charge_e": -1.74, "bader_charges_e": {"C1": -0.21, "C2": -0.17, "C3": -0.04, "C4": -0.14, "C5": -0.2, "C6": -0.14, "C7": -0.04, "C8": -0.17, "C9": -0.21, "C10": -0.22, "C11": 0.04, "C12": -0.22, "C13": -0.02}, "work_function_eV": {"clean": 5.14, "with_it": 5.28}, "d_band_centre_of_the_bonded_atoms_when_clean_eV": -1.74, "largest_move_of_a_slab_atom_Å": 0.31, "wavenumbers_cm-1": "158 165 200 255 288 319 353 354 392 400 443 471 476 491 506 514 539 573 602 623 633 691 720 748 761 893 933 1002 1025 1041 1086 1123 1135 1192 1196 1239 1264 1303 1332", "poses_and_their_eV_above_it_on_the_structures_mesh": [["C to 2 Rh (×6); C to 1 Rh (×3); C to 3 Rh (×2)", 0.0], ["C to 2 Rh (×6); C to 1 Rh (×4)", 0.61], ["C to 3 Rh (×2); C to 2 Rh (×6); C to 1 Rh (×3)", 0.79]], "structure_Å": "C1 0.00 0.00 0.59; C2 1.41 0.11 0.82; C3 1.87 1.38 1.43; C4 3.29 1.70 1.46; C5 3.59 3.05 1.74; C6 2.79 4.17 1.46; C7 1.36 3.90 1.43; C8 0.44 4.90 0.82; C9 -0.90 4.45 0.59; C10 -1.39 3.22 1.04; C11 -0.48 2.22 1.56; C12 -0.93 0.94 1.05; C13 0.90 2.50 1.65; Rh(s) 0.21 -0.42 -1.42; Rh(s) -1.93 -0.87 0.14; Rh(s) 2.13 1.41 -0.76; Rh(s) 2.57 -1.20 -0.44; Rh(s) 4.24 3.18 -0.07; Rh(s) 4.52 0.52 0.18; Rh(s) 1.61 3.99 -0.76; Rh(s) 3.45 5.74 0.18; Rh(s) 0.99 6.57 -0.43; Rh(s) -0.87 4.92 -1.42; Rh(s) -3.02 4.50 0.14; Rh(s) -2.50 1.81 0.03"}, "run_times": ["a search for a fragment's poses with the learned potential PET-MAD (133 atoms): 1,884 s on 16 vCPUs (Intel Xeon).", "relaxations with a learned potential, and not DFT (133 atoms): 30 s on one shared H100.", "rev-vdW-DF2 relaxation of a slab, 4 runs (120 to 133 atoms): 124 to 308 s each on 16 vCPUs (AMD EPYC).", "rev-vdW-DF2 single point on a slab, with a search for lower electronic states, 3 runs (120 to 133 atoms): 66 to 464 s each on 16 vCPUs (AMD EPYC).", "r²SCAN+rVV10 single point on a slab, with a search for lower electronic states, 2 runs (120 to 133 atoms): 243 to 655 s each on 16 vCPUs (AMD EPYC, Intel Xeon).", "optB88-vdW single point on a slab, with a search for lower electronic states, 2 runs (120 to 133 atoms): 96 to 123 s each on 16 vCPUs (AMD EPYC, Intel Xeon).", "RPBE single point on a slab, with a search for lower electronic states, 2 runs (120 to 133 atoms): 73 to 280 s each on 16 vCPUs (AMD EPYC, Intel Xeon).", "rev-vdW-DF2 force constants of an adsorbate by finite differences in the DFT code, 3 runs (133 atoms): 998 to 1,535 s each on 16 vCPUs (AMD EPYC)."]}